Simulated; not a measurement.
{"formula": "RuSbAs", "space_group": "Pmn2_1", "property": "dielectric response", "method": {"name": "r²SCAN perturbation theory, at 0 K", "program": "dft"}, "notes": ["The indices and the reflectance, at normal incidence, hold well below the gap and above the vibrations, and the polarisability is by Clausius and Mossotti's relation. A single permittivity is a mean over directions, and the single index and the reflectance follow from the mean electronic permittivity. The principal indices are listed lowest first, and the birefringence is their spread.", "Tensors have x along a and y in the plane of a and b, and a Born tensor is that of the atom at its site's listed position, with a row for each direction of the field.", "The listed frequencies are harmonic, at Γ and transverse, with each degenerate set given once. Stability away from Γ wasn't calculated.", "The static permittivity is for a cell that keeps its shape, so it leaves out any part from a piezoelectric strain.", "The values leave out spin–orbit coupling."], "caution": "Some of these results are doubtful; see the notes after them.", "values": {"static_permittivity": 34.2, "electronic_permittivity": 21.6, "ionic_permittivity": 12.7, "refractive_index": 4.64, "principal_refractive_indices": [4.213, 4.589, 5.088], "birefringence": 0.875, "reflectance_below_the_gap": 0.417, "electronic_polarisability_Å3_per_formula_unit": 12.0, "static_permittivity_tensor": [[35.9, 0, 0], [0, 35.4, 0], [0, 0, 31.4]], "electronic_permittivity_tensor": [[17.8, 0, 0], [0, 25.9, 0], [0, 0, 21.1]], "born_charges_e": [{"site": "Ru", "mean": -6.21, "tensor": [[-6.91, 0, 0], [0, -5.51, 1.12], [0, 0.59, -6.21]]}, {"site": "Sb", "mean": 3.15, "tensor": [[3.62, 0, 0], [0, 2.59, 0.05], [0, 0.29, 3.24]]}, {"site": "As", "mean": 3.06, "tensor": [[3.29, 0, 0], [0, 2.92, -0.62], [0, -0.03, 2.97]]}], "infrared_active_frequencies_cm-1": [121, 129, 143, 193, 195, 202, 203, 215, 235, 242, 253, 280], "permittivity_that_each_adds": [0.82, 1.04, 0.76, 5.23, 0.75, 0.7, 0.14, 0.0, 0.11, 0.64, 1.85, 0.63], "other_optical_frequencies_cm-1": [100, 145, 178], "highest_polar_longitudinal_frequency_cm-1": 294}, "structure": {"cell": {"a": 3.114, "b": 6.466, "c": 5.705}, "sites": [["Ru", "2a", 0, 0.2333, 0], ["Sb", "2a", 0, 0.616, 0.1622], ["As", "2a", 0, 0.8903, 0.8082]], "relaxed_in": "r²SCAN", "starting_structure": "a calculated one from the Open Quantum Materials Database"}, "ground_state": {"method": "r²SCAN", "program": "dft", "energy_above_hull_meV_per_atom": 27, "magnetic_order": "none"}, "notes_on_the_results": {"notes": ["The k-mesh may be coarse for the vibrations. It wasn't refined further, since a small error in their forces would change the static permittivity by under 4%.", "The least direct gap is only 0.56 eV in r²SCAN, whose gaps are usually too narrow, so the electronic permittivity and the figures that grow with it may be too large. In our tests r²SCAN's ε∞ was 7% above measurement in GaAs, but 29% in Cu₂O, whose band edge has d states.", "Of the 12.7 that the ions add to the mean permittivity, 5.23 comes from the vibration at 193 cm⁻¹ (kinetic energy 58% Ru and 38% As), 1.85 from that at 253 cm⁻¹ (58% As and 41% Ru) and 1.04 from that at 129 cm⁻¹ (59% Sb, 26% As and 16% Ru). The lowest vibration that adds 0.1 or more is at 121 cm⁻¹ (55% Sb and 37% As), and adds 0.82. The polar vibrations' mean frequency, weighted by what each adds and taken over inverse squares, is 181 cm⁻¹.", "The lowest optical vibration's kinetic energy is 92% Sb, and the highest one's 69% As and 30% Ru.", "With so narrow a gap the electronic permittivity can be far off.", "The remaining notes are on the crystal's structure and ground state.", "In r²SCAN, a gap as narrow as this crystal's is often half the real one, or less."], "on_the_method": {"known_error": "In our tests against measurements, in r²SCAN, electronic permittivities over 5, in transition metals' compounds, were typically 16% too high (12 crystals), and static ones from 20 to 40 were 16% off (20, mostly measured at room temperature)."}}, "run_times": {"this_property": ["r²SCAN DFPT Γ-point phonons, permittivity and Born charges with their ground state (6 atoms, 360 k-points, 1,224-point k-mesh for the density and further k-points of its own for the field's response): 2.8 min on 16 vCPUs (Intel Xeon)."]}}